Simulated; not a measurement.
{"formula": "In2Ti2O7", "space_group": "C2/m", "property": "point defect", "of": {"defect": "O vacancy", "site": ["O", "2c", 0, 0, 0.5]}, "method": {"name": "DD-RSH-CAM supercell at one k-point, with the atoms held where r²SCAN left them after a search in PBEsol, and corrected for its size", "program": "VASP 6.6.1, with our DFT code for the band gap and the permittivities, and pydefect 0.10.1 for the correction", "known_error": "Seven anion vacancies' levels were 0.2 eV from measured ones on average."}, "notes": ["VASP then ran DD-RSH-CAM on three of the defect's structures and on the perfect cell, with the atoms held. Those are the states that were stable in r²SCAN or might become so, and the hybrid hasn't tested any other charge. The valence-band top is the perfect cell's highest level, moved by r²SCAN's step from its k-point to the true top, and the gap of 6.1 eV is DD-RSH-CAM's by our DFT code. DD-RSH-CAM's share of exact exchange falls from 100% at short range to 24% at long range, which is the inverse of the crystal's electronic permittivity, and is half way between at 0.4 Å. Where a band edge is made of d levels whose shell isn't full, DD-RSH-CAM's gap can be far too wide: by 1 to 3 eV in the monoxides from MnO to NiO (Liu et al., 2020, J. Phys.: Condens. Matter 32, 015502). In our tests it is 0.7 eV too wide in TiO₂, whose shell is empty, and in LiCoO₂, whose cobalt has no moment, it is 6.5 eV where HSE06 gives 4.2.", "The remaining notes are on the crystal's structure and ground state.", "In a wide-gap oxide of Ti, V, Nb, Ta, Mo or W, the gap in r²SCAN is typically 0 to 15% below the measured edge of absorption, by our tests."], "caution": "Some of these results are doubtful; see the notes after them.", "structure": {"cell": {"a": 6.493, "b": 9.064, "c": 5.208, "beta": 100.72}, "sites": [["In", "4g", 0, 0.3117, 0], ["Ti", "4i", 0.2501, 0, 0.3994], ["O", "2c", 0, 0, 0.5], ["O", "4i", 0.429, 0, 0.7271], ["O", "8j", 0.2322, 0.1699, 0.2062]], "relaxed_in": "r²SCAN", "starting_structure": "a calculated one, made by putting other elements into a structure from the Materials Project or the Crystallography Open Database and relaxing it with the learned potential PET-OMat"}, "values": {"host_band_gap_eV": 6.15, "stable_charges": [2, 0], "further_charges_may_be_stable": true, "transition_levels": [{"charges": "+2/0", "above_valence_band_eV": 4.85, "below_conduction_band_eV": 1.3}]}, "ground_state": {"method": "r²SCAN", "program": "our DFT code", "energy_above_hull_meV_per_atom": 33, "magnetic_order": "none"}, "notes_on_the_results": {"notes": ["Charges from +2 to 0 were calculated, in a supercell of 66 atoms whose images lie 10.4 Å apart. There, at one mean-value k-point, away from Γ, VASP relaxed eight defect structures with PBEsol, and then, with r²SCAN, the best at each charge that the defect held. A relaxation stops, often at its first step in the second functional, once it is predicted to gain under 4 meV more in the first or 8 meV in the second, and that gain is counted. One that runs out of steps may have up to 50 meV left. The size correction (after Kumagai and Oba) uses a static permittivity of 10.6 to 18.1 by axis. Of three sites it is on the one that is lowest at a charge of +2, by 0.25 and 0.56 eV in PBEsol. Its other charges were started only there, and on another site its levels may differ.", "As the Fermi level rises through the gap, the defect's charge seems to go from +2 to 0. (+2/0) lies 4.85 eV above the valence-band top and 1.30 eV below the conduction-band bottom. It takes more than one electron at once (negative U), and there the charge +1 lies 0.23 eV higher. No negative state was found to be stable in the gap.", "Counting from the valence-band top, the study from r²SCAN's energies, in HSE06's gap of 4.9 eV, has (+2/0) at 3.72 eV. That puts (+2/0) 1.14 eV below HSE06's conduction-band bottom.", "At a charge of +2, its 2 nearest Ti (at first 1.80 Å away) move about 0.35 Å outwards. At a charge of 0, its 2 nearest Ti (at first 1.80 Å away) move about 0.25 Å inwards.", "At a charge of +1, DD-RSH-CAM leaves a force of 0.8 eV/Å, net of any in the perfect cell, on an atom of a localised state that misses being stable by 0.23 eV, so that state might gain up to some tenths of an eV by relaxing.", "No run was made at a negative charge, since the search stops where PBEsol shows no level of the defect's own for more electrons, so such a state isn't ruled out.", "The study in r²SCAN has these doubts, which the hybrid hasn't tested. A separate search, for the crystal's neutral vacancies, which our DFT code relaxed from a learned potential's guesses, found this defect lower, with a formation energy at the valence-band top of 1.65 eV at a charge of 0, though perhaps on another site. So a stable charge or a level may be missing or wrong here."]}, "run_times": {"this_property": ["Our DFT code, r²SCAN DFPT permittivity and Born charges with their ground state (11 atoms, 64 k-points, further k-points of its own for the field's response): 13 s on 16 vCPUs (Intel Xeon).", "Our DFT code, RPA@r²SCAN dielectric matrix at one q-point with its ground state (11 atoms, 3 k-points, 628 empty bands, 150 eV screening cutoff): 12 s on 16 vCPUs (AMD EPYC).", "Our DFT code, DD-RSH-CAM single point (11 atoms, 36 k-points): 25 s on 16 vCPUs (AMD EPYC).", "Our DFT code, DD-RSH-CAM's screened stand-in single point with band energies (11 atoms, 36 k-points, bands at 5 k-points): 57 s on 16 vCPUs (AMD EPYC).", "Our DFT code, r²SCAN single point (11 atoms, 64 k-points): 7 s on 4 vCPUs (AMD EPYC).", "Our DFT code, HSE06 single point with band energies (11 atoms, 36 k-points, bands at 5 k-points): 35 s on 16 vCPUs (AMD EPYC).", "Our DFT code, r²SCAN single point with band energies (11 atoms, 144 k-points, bands at 4 k-points): 9 s on 4 vCPUs (AMD EPYC).", "Our DFT code, r²SCAN DFPT Γ-point phonons, permittivity and Born charges with their ground state (11 atoms, 64 k-points, further k-points of its own for the field's response): 20 s on 16 vCPUs (AMD EPYC).", "pydefect, finite-size charge corrections, 10 runs: 2 to 3 s each on 4 vCPUs (AMD EPYC), summing to 24 s.", "Its runs, timed or not, include those on the perfect crystal, and the semilocal search for the defect's structures."]}}